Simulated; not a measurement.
{"formula": "AgIrF6", "space_group": "R-3", "property": "orbital make-up of the electronic states", "method": {"name": "r²SCAN, with Löwdin's projections of the states", "program": "our DFT code", "known_error": "In our tests on 61 crystals, our DFT code and VASP agreed within 0.05 eV on a centre and 1 point on a share nine times in ten, but another choice of orbitals often changes a share by 10 to 60% of itself, and typically moves a centre by 0.1 eV, or by 0.3 for an early metal's d and 0.7 for a metal's p."}, "notes": ["Our DFT code projects the states on free atoms' orbitals, made orthogonal by Löwdin's method, and our own script averages over energy, so counts and shares are approximate.", "A shell's centre is the mean energy of the middle 80% of its filled states, over all its element's atoms, and its marks are the means around their 10% and 90% points. Its count includes its share of the bonds, so a formally empty shell has one too.", "What a shell has below the lowest energy that is counted, as in the 2s bands of N, O and F, is left out, so its count can be short.", "Energies are from the valence-band top, and states are counted down to −12 eV. A shell may have gaps between its marks, so its centre is a mean and needn't be a level. Weight in a distant band can pull a mark far out, and the centre too.", "The shares of the highest filled and the lowest empty state are means over any states that are degenerate with them. Those within 0.3 eV can differ, since a flatter band nearby can outweigh that state.", "The rest of the states lies in shells that aren't named, such as most elements' outer s, or in no orbital, as between the atoms. Most metals' empty p shells aren't projected on, so their neighbours' counts and shares take in part of that weight.", "These states are calculated without spin–orbit coupling, which would split Ir 5d, and could mix or swap the make-up of the band edges.", "The remaining notes are on the crystal's structure and ground state.", "The ground state's two gaps alone don't show whether spin–orbit coupling has inverted the bands.", "The magnetic orders were compared without spin–orbit coupling, which is strong on Ir, and can change which is lowest.", "r²SCAN can choose the wrong magnetic order, or give one to a crystal that really has none."], "caution": "The crystal's structure or ground state is in some doubt; see the notes after the results.", "structure": {"cell": {"a": 5.176, "c": 15.009}, "sites": [["Ag", "3a", 0, 0, 0], ["Ir", "3b", 0, 0, 0.5], ["F", "18f", 0.0232, 0.3099, 0.4263]], "relaxed_in": "r²SCAN", "starting_structure": "a calculated one, made by putting other elements into a structure from the Materials Project or the Crystallography Open Database and relaxing it with the learned potential PET-OMat"}, "values": {"filled_shells": {"Ag 4d": {"electrons_per_atom": 9.8, "centre_eV": -1.33, "lower_mark_eV": -3.0, "upper_mark_eV": -0.6}, "Ir 5d": {"electrons_per_atom": 6.1, "centre_eV": -4.52, "lower_mark_eV": -7.7, "upper_mark_eV": -0.4}, "F 2p": {"electrons_per_atom": 5.5, "centre_eV": -4.64, "lower_mark_eV": -7.1, "upper_mark_eV": -2.6}}, "shares_within_0.3_eV_of_the_valence_band_top_percent": {"Ir 5d": 45, "F 2p": 35, "Ag 4d": 19, "the rest": 2}, "shares_within_0.3_eV_of_the_conduction_band_bottom_percent": {"Ir 5d": 56, "F 2p": 34, "Ag 4d": 8, "the rest": 2}, "shares_of_the_highest_filled_state_percent": {"Ir 5d": 46, "F 2p": 35, "Ag 4d": 17, "the rest": 2}, "shares_of_the_lowest_empty_state_percent": {"Ir 5d": 61, "F 2p": 33, "Ag 4d": 4, "the rest": 3}}, "ground_state": {"method": "r²SCAN", "program": "our DFT code", "energy_above_hull_meV_per_atom": 0, "magnetic_order": "antiferromagnetic"}, "notes_on_the_results": {"notes": ["The remaining notes are on the crystal's structure and ground state.", "In its magnetic order, a distortion strains the crystal by up to 1.6% and shifts atoms by up to 0.04 Å, which is averaged out in the structure that is given.", "Without a U, the gap in r²SCAN of a compound with moments on an open d shell can be several times too narrow."]}, "run_times": {"this_property": ["Our DFT code, r²SCAN single point with density of states (16 atoms, 168 k-points, 924-point k-mesh for the density of states, spin-polarised): 77 s on 16 vCPUs (AMD EPYC)."]}}